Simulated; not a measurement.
{"formula": "ZnIn2Te4", "space_group": "I-4", "property": "an insulator's quasiparticle gap, as photoemission measures it", "method": {"name": "G₀W₀, starting from the crystal as relaxed in r²SCAN+rVV10", "program": "dft", "settings": {"start": "HSE06"}, "as_run": ["G₀W₀ from HSE06, by the DFT code, on the structure that r²SCAN+rVV10 relaxed in the DFT code, with the screening's full dependence on frequency and without spin–orbit coupling or phonons."], "by_quantity": ["band gap, least direct gap: G₀W₀ from HSE06"], "in_general": "One step of many-body perturbation theory corrects a starting functional's band edges for screened exchange and correlation. Excitons, phonons and spin–orbit coupling, which usually lower absorption edges, are left out. Started from r²SCAN it averaged 0.1 eV above 24 simple solids' measured gaps, and started from HSE06 0.3, scattering by 0.2. From r²SCAN, shallow filled d levels left gaps too narrow, by 1.4 eV in CuCl and 0.5 in ZnO, probably partly because our basis is incomplete. The DFT code calculates the quasiparticle levels. Our own scripts extrapolate them in plane waves and k-points, interpolate the corrections onto the crystal's denser bands, and for heavy atoms may estimate spin–orbit coupling from its effect in r²SCAN."}, "notes": ["G₀W₀ from HSE06, by the DFT code, on the structure that r²SCAN+rVV10 relaxed in the DFT code, with the screening's full dependence on frequency and without spin–orbit coupling or phonons."], "structure": {"cell": {"a": 6.157, "c": 12.335}, "sites": [["Zn", "2a", 0, 0, 0], ["In", "2b", 0, 0, 0.5], ["In", "2c", 0, 0.5, 0.25], ["Te", "8g", 0.2134, 0.2648, 0.8676]], "relaxed_in": "r²SCAN+rVV10", "starting_structure": "a calculated one from the Materials Project"}, "values": {"band_gap_by_G₀W₀_from_HSE06_in_eV": 2.06, "least_direct_gap_by_G₀W₀_from_HSE06_in_eV": 2.06, "excess_of_the_least_direct_gap_over_the_band_gap_by_G₀W₀_from_HSE06_in_eV": 0}, "notes_on_the_results": {"notes": ["Band gap by G₀W₀: 2.06 eV, direct, at Γ.", "In HSE06, G₀W₀'s two edge states lie 1.73 eV apart. With bare exact exchange in place of HSE06's exchange and correlation they would lie 6.5 eV apart, so screening takes back 4.5 eV. The quasiparticles' weights Z are 0.78 at the top and 0.80 at the bottom.", "Convergence: 64 k-points, with the screening and the empty bands cut off at 100 eV, give an unconverged 2.05 eV. Extrapolating the mesh, from 32 and 64 points, changes that by 0.00 eV. Extrapolating the basis, by runs with harder PAW files and cutoffs of up to 260 eV on a coarser mesh, from r²SCAN, and by a remainder that is fitted to higher cutoffs in small cells, changes it by +0.01 eV. The numerical error is about ±0.05 eV, mostly from the basis.", "Spin–orbit coupling narrows r²SCAN's gap by 0.27 eV."], "on_the_method": {"caveats": ["The numerical error is about ±0.05 eV, mostly from the basis."], "uncertainty_of_the_calculation": {"band gap": "0.05 eV"}}}, "run_times": {"this_calculation": ["G₀W₀@HSE06 quasiparticle energies with their ground state, 2 runs (7 atoms, 582 bands, 100 eV screening cutoff): 43 s (32 k-points) and 1.7 min (4×4×4 k-mesh) on 16 vCPUs (AMD EPYC).", "G₀W₀@r²SCAN quasiparticle energies with their ground state, 3 runs (7 atoms, 4 k-points): from 14 s (582 bands, 100 eV screening cutoff) to 44 s (1,188 bands, 165 eV screening cutoff) on 4 vCPUs, summing to 84 s.", "G₀W₀@r²SCAN quasiparticle energies with their ground state (7 atoms, 4 k-points, 2,289 bands, 260 eV screening cutoff): 56 s on 16 vCPUs (AMD EPYC).", "r²SCAN+rVV10 single point with band energies (7 atoms, 36 k-points, bands at 11 k-points): 5 s on 4 vCPUs (AMD EPYC 9R45).", "r²SCAN single point, 2 runs (7 atoms): 5 s (36 k-points) and 62 s (200 k-points) on 4 vCPUs.", "r²SCAN single point with band energies, 2 runs (7 atoms, 36 k-points): 14 s (bands at 18 k-points) and 30 s (bands at 62 k-points) on 4 vCPUs.", "r²SCAN+SOC single point with band energies (7 atoms, 36 k-points, with a search for the band edges over many further k-points): 6 s on 16 vCPUs (AMD EPYC).", "Together these used 68 vCPU-minutes."]}}